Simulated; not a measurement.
{"formula": "Y2MnScS6", "space_group": "P2_1/c", "property": "electric field gradients and quadrupole couplings", "method": {"name": "r²SCAN", "program": "dft", "known_error": "In our tests on 74 crystals, none a known magnet or with a U, 83 quadrupole couplings lay typically 10% from the measured ones, but small ones can be far off, and in four salts with nearly degenerate d orbitals Fe's Mössbauer splittings were mostly 1.6 to 3 times too large."}, "notes": ["The gradients are for atoms at rest. Vzz is the tensor's principal value of largest size. A coupling is the size of eQVzz/h, for the isotope's tabulated quadrupole moment Q (Stone, IAEA, INDC(NDS)-0833, 2021). A site's number counts its element's sites in the structure's order.", "The gradients are those of the magnetic state, whose order, uneven filling of the orbitals or slight distortion can give a site a gradient or an asymmetry that the structure's symmetry forbids. Where it makes a site's atoms differ, the largest is given. An NQR line leaves out the hyperfine field of that order, which would split it.", "The remaining notes are on the crystal's structure and ground state.", "r²SCAN can choose the wrong magnetic order, or give one to a crystal that really has none."], "caution": "The crystal's structure or ground state is in some doubt; see the notes after the results.", "structure": {"cell": {"a": 6.301, "b": 7.052, "c": 11.114, "beta": 124.51}, "sites": [["Y", "4e", 0.2082, 0.1074, 0.749], ["Mn", "2a", 0, 0, 0], ["Sc", "2d", 0.5, 0, 0.5], ["S", "4e", 0.1062, 0.179, 0.4318], ["S", "4e", 0.2554, 0.6745, 0.4398], ["S", "4e", 0.3774, 0.0398, 0.2391]], "relaxed_in": "r²SCAN", "starting_structure": "a calculated one from the Alexandria database"}, "values": {"sites": {"Y": {"Vzz_1e21_V_per_m2": -6.29, "asymmetry": 0.42}, "Mn": {"Vzz_1e21_V_per_m2": -2.45, "asymmetry": 0.42, "isotope": "55Mn", "quadrupole_coupling_size_MHz": 19.6, "highest_NQR_line_MHz": 5.69}, "Sc": {"Vzz_1e21_V_per_m2": -3.81, "asymmetry": 0.79, "Vzz_axis": "towards a neighbouring S", "isotope": "45Sc", "quadrupole_coupling_size_MHz": 20.3, "highest_NQR_line_MHz": 4.05}, "S1": {"Vzz_1e21_V_per_m2": -3.42, "asymmetry": 0.22, "isotope": "33S", "quadrupole_coupling_size_MHz": 5.73, "highest_NQR_line_MHz": 2.89}, "S2": {"Vzz_1e21_V_per_m2": 5.45, "asymmetry": 0.26, "isotope": "33S", "quadrupole_coupling_size_MHz": 9.15, "highest_NQR_line_MHz": 4.63}, "S3": {"Vzz_1e21_V_per_m2": 6.26, "asymmetry": 0.36, "isotope": "33S", "quadrupole_coupling_size_MHz": 10.5, "highest_NQR_line_MHz": 5.36}}}, "ground_state": {"method": "r²SCAN", "program": "dft", "energy_above_hull_meV_per_atom": 36, "magnetic_order": "antiferromagnetic"}, "notes_on_the_results": {"notes": ["The remaining notes are on the crystal's structure and ground state.", "In rougher runs, whose k-points may differ, another magnetic order has nearly the lowest one's energy, and a gap in r²SCAN that is about 0.4 eV narrower.", "Without a U, the gap in r²SCAN of a compound with moments on an open d shell can be several times too narrow."]}, "run_times": {"this_property": ["r²SCAN single point with electric field gradients (40 atoms, 120 k-points, spin-polarised): 4.5 min on 16 vCPUs (AMD EPYC)."]}}